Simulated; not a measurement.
{"formula": "ScPt3", "space_group": "Pm-3m", "property": "relaxed structure and ground state", "method": {"name": "AM05", "program": "VASP 6.6.1", "in_general": "The crystal is relaxed with density functional theory in VASP, a plane-wave PAW code, using AM05, a GGA functional, with spin. DFT starts from a learned potential's guess (PET-MAD or PET-OMat) where that lies near the starting structure, and from the starting structure too where the guess goes far. A few collinear magnetic orders are tried wherever a moment survives, and the relaxation keeps the starting symmetry unless such an order lowers it. All this is at 0 K, for perfectly ordered crystals, without zero-point energy, spin–orbit coupling, a Hubbard U or long-range dispersion forces. VASP gives the energies, forces and stresses, and our own optimiser moves the atoms and the cell, with the stress corrected for the finite cutoff."}, "structure": {"cell": {"a": 3.944}, "sites": [["Sc", "1a", 0, 0, 0], ["Pt", "3c", 0, 0.5, 0.5]], "relaxed_in": "AM05", "starting_structure": "a measured one from the Crystallography Open Database", "before_relaxation": {"space_group": "Pm-3m", "cell": {"a": 3.954}, "sites": [["Sc", "1a", 0, 0, 0], ["Pt", "3c", 0, 0.5, 0.5]]}}, "values": {"volume_Å3_per_atom": 15.34, "density_g_per_cm3": 17.06, "formation_energy_eV_per_atom": -1.048, "band_gap_eV": 0.0, "magnetic_order": "none"}, "measured": ["Measured at an unlisted temperature: a = 3.954 Å (Bronger, Journal of the Less-Common Metals 12, 63, 1967; COD 1523300). The relaxed volume is 0.8% smaller."], "notes_on_the_results": {"notes": ["Relaxed ScPt₃: space group Pm-3m, 4 atoms in the primitive cell, 15.34 Å³ per atom, 17.06 g/cm³", "Neighbours: Sc has 12 Pt at 2.79 Å [cuboctahedron]. Pt has 4 Sc at 2.79 Å and 8 Pt at 2.79 Å [cuboctahedron]. The shortest Sc–Sc distance is 3.94 Å.", "Formation energy: −1.048 eV per atom, from hcp Sc (space group P6_3/mmc) and fcc Pt (space group Fm-3m).", "Magnetism: no moments. No lower state came from starting with parallel spins.", "Band gap (AM05): none, so it is a metal. The density of states at the Fermi level, averaged over about 0.1 eV, is 0.72 per eV per atom."]}, "run_times": {"this_calculation": ["VASP, AM05 single point, 3 runs (4 atoms, light settings): from 13 s (500 k-points) to 28 s (500 k-points, spin-polarised) on 16 vCPUs (AMD EPYC), summing to 61 s.", "The learned potential PET-OMat, finite-difference Hessian to precondition DFT's relaxation, 2 runs (4 atoms): 8 s each on 4 vCPUs.", "VASP, AM05 relaxation, 2 runs (4 atoms, 3 steps): 42 s (500 k-points) and 76 s (2,048 k-points) on 16 vCPUs (AMD EPYC).", "VASP, AM05 single point with band energies (4 atoms, 686 k-points, bands at 100 k-points): 34 s on 16 vCPUs (AMD EPYC).", "Together these used 58 vCPU-minutes."]}}